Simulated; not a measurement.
{"formula": "C16H14O7", "space_group": "P-1", "property": "Bader charges", "method": {"name": "r²SCAN+rVV10, with Bader's analysis of the density", "program": "our DFT code", "known_error": "In our tests on over 100 crystals, our DFT code's and VASP's mean charges of an element differed by 0.01 e in the median, and by about 0.3 e at most, in perchlorates, where our DFT code's match a calculation with all the electrons."}, "notes": ["Sites are numbered by element in the order of the structure's list, and are given only where an element's atoms differ by 0.05 e or more.", "A Bader charge is not an oxidation state: in a salt it's usually smaller, and in an alloy it also counts how the atoms share the space.", "Our own script averages the atoms' charges, and gives any maximum of the density on a bond between two like atoms of a non-metal or metalloid to those atoms."], "caution": "The crystal's structure or ground state is in some doubt; see the notes after the results.", "structure": {"cell": {"a": 6.548, "b": 9.265, "c": 12.144, "alpha": 78.4, "beta": 78.66, "gamma": 89.45}, "sites": [["C", "2i", 0.0177, 0.3244, 0.091], ["C", "2i", 0.0313, 0.9286, 0.8171], ["C", "2i", 0.0267, 0.0764, 0.8283], ["C", "2i", 0.0914, 0.8935, 0.7089], ["C", "2i", 0.083, 0.1874, 0.733], ["C", "2i", 0.1456, 0.006, 0.6135], ["C", "2i", 0.1444, 0.1543, 0.6234], ["C", "2i", 0.2172, 0.2696, 0.524], ["C", "2i", 0.23, 0.4176, 0.5218], ["C", "2i", 0.3106, 0.5154, 0.4178], ["C", "2i", 0.3195, 0.6755, 0.4224], ["C", "2i", 0.3683, 0.3081, 0.3215], ["C", "2i", 0.3789, 0.4634, 0.319], ["C", "2i", 0.4035, 0.9166, 0.3136], ["C", "2i", 0.443, 0.7027, 0.0321], ["C", "2i", 0.4845, 0.5533, 0.206], ["H", "2i", -0.0174, 0.1013, 0.913], ["H", "2i", 0.0698, 0.3833, 0.0031], ["H", "2i", 0.1245, 0.3495, 0.1437], ["H", "2i", 0.0826, 0.3001, 0.7448], ["H", "2i", 0.0985, 0.7807, 0.6976], ["H", "2i", 0.1402, 0.6461, 0.8741], ["H", "2i", 0.1815, 0.4611, 0.5986], ["H", "2i", 0.1925, 0.9769, 0.5306], ["H", "2i", 0.2473, 0.9573, 0.3149], ["H", "2i", 0.3144, 0.7585, 0.9991], ["H", "2i", 0.4638, 0.9431, 0.3845], ["H", "2i", 0.506, 0.9625, 0.2326], ["H", "2i", 0.4791, 0.3647, 0.0263], ["H", "2i", 0.4448, 0.2187, 0.9557], ["O", "2i", 0.0245, 0.1717, 0.0847], ["O", "2i", 0.2598, 0.7211, 0.5098], ["O", "2i", 0.282, 0.2189, 0.4263], ["O", "2i", 0.3277, 0.4344, 0.8234], ["O", "2i", 0.3502, 0.6106, 0.1412], ["O", "2i", 0.3989, 0.7589, 0.321], ["O", "2i", 0.4245, 0.2479, 0.2411]], "relaxed_in": "r²SCAN+rVV10", "starting_structure": "a measured one from the Crystallography Open Database"}, "values": {"mean_charges_e": {"C": 0.45, "H": 0.08, "O": -1.18}, "charges_of_unlike_sites_e": {"C1": 0.41, "C2": 0.53, "C3": -0.02, "C4": -0.01, "C5": -0.02, "C6": -0.03, "C7": 0.0, "C8": 0.49, "C9": 0.03, "C10": 0.0, "C11": 1.68, "C12": 1.53, "C13": 0.01, "C14": 0.4, "C15": 0.41, "C16": 1.72, "H1": 0.09, "H2": 0.08, "H3": 0.05, "H4": 0.09, "H5": 0.09, "H6": 0.07, "H7": 0.11, "H8": 0.1, "H9": 0.08, "H10": 0.06, "H11": 0.07, "H12": 0.07, "H13": 0.07, "H14": 0.07, "O1": -1.16, "O2": -1.22, "O3": -1.15, "O4": -1.22, "O5": -1.15, "O6": -1.16, "O7": -1.22}, "mean_basin_volumes_Å3": {"C": 8.9, "H": 6.1, "O": 15.8}}, "ground_state": {"method": "r²SCAN+rVV10", "program": "our DFT code", "energy_above_hull_meV_per_atom": 260, "magnetic_order": "none"}, "notes_on_the_results": {"notes": ["The basins leave out 4% of the cell, where the density is under 0.001 electrons per bohr³.", "The remaining notes are on the crystal's structure and ground state.", "Its volume ends 9% smaller than in the measured structure from which it began. The calculation leaves out thermal and zero-point expansion.", "In our tests on crystals of molecules, so narrow a gap in r²SCAN+rVV10 was typically 25 to 40% narrower than HSE06's, which may itself be too narrow."]}, "run_times": {"this_property": ["Our DFT code, r²SCAN+rVV10 single point with Bader charges (74 atoms, 60 k-points): 39 s on 16 vCPUs (AMD EPYC)."]}}